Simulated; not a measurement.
{"property": "formation energy and charge levels of a defect in a 2D semiconductor or insulator", "host": "monolayer WSe₂ (2H)", "formula": "WSe2", "defect": "an adatom of Pd", "symbol": "Pd_ad", "series": ["Adatoms on monolayer WSe₂, with what is put in changing", "Monolayers with Pd as an adatom, with the host changing", "Pd_ad in monolayer WSe₂, with the biaxial strain changing"], "method": "Plane-wave PAW DFT in our DFT code, on a free-standing monolayer that repeats only in its plane, with no symmetry and no vibrations. r²SCAN+rVV10 made 90 rough relaxations in a cell of 48 sites at one k-point, from different sites, remade bonds, random moves and net spins, and from the lowest neutral shapes among 120 relaxations in the learned potential PET-MAD and in another. r²SCAN+rVV10 relaxed the lowest few at each charge in the main cell of 108 sites at Γ, and HSE06, which has no dispersion here, relaxed the lowest few of those, and each charge's shape at the next. r²SCAN+rVV10 also tried HSE06's lowest. rev-vdW-DF2 relaxed only r²SCAN+rVV10's lowest, or failing that HSE06's. Each of these three functionals has its own lattice, which is held. Forces were brought under 0.025 eV/Å. The charges from −2 to +2 were tried. The screened hybrid is a single point on HSE06's structure. It is r²SCAN with a share of exact exchange that follows the sheet's calculated screening, from 6% at short range to 100% at long range. Spin–orbit coupling is only in the values that name it, which are single points with any moment along the normal. Each listed charge's lowest state in the main cell was tested by our DFT code's search for lower electronic states. A charged cell is corrected to a lone defect by our own form of the dielectric-slab correction (after Komsa and others, Phys. Rev. X 4, 031044), with r²SCAN+rVV10's static polarisabilities and the far atoms' potentials.", "lab_check_and_known_error": "This kind missed its lab check for levels, sites and ionisation energies, and passed it for the type of doping. The levels were measured by tunnelling in Mo and W dichalcogenides on substrates, while these sheets are free, and are themselves uncertain by 0.1 to 0.35 eV. With spin–orbit shifts added, HSE06's one-electron levels missed 21 measured depths by 0.30 eV on average (14% of the gap, against a mark of 10%), mostly by being shallower, and ordered 87% of clearly different pairs rightly. Its charge transition levels missed 12 by 0.29 eV (15%), the screened hybrid's by 0.27 (14%), and both ordered only 55% rightly. HSE06 had the measured type of doping in 24 of 26 cases, and the site, shape or spin in 10 of 14, some of them measured on thicker crystals, and two hosts' ionisation energies missed by 3% on average. Before doubtful measurements were set aside those were 25 of 29, 10 of 15 and, for three hosts, 6%. No formation energy was checked against a measurement. In r²SCAN+rVV10, and mostly in Mo and W dichalcogenides, a cell about twice as large moved formation energies and levels by 0.02 eV on average (under 1% of the mean energy or gap), though a shallow carrier's can move by 0.2. In that functional VASP repeated 49 formation energies to 0.02 eV on average (0.7% of their mean size), and 99 levels to under 0.01 eV (0.3% of the gap). In 59 cases from across this kind, a search with three times the starts found an HSE06 state that was over 0.1 eV lower (4% of a typical gap) at 10 of 195 charges, by up to 0.85 eV, though at none in a Mo or W dichalcogenide.", "definitions": "A defect counts as named while its guests stay near their sites and no other atom leaves its own by most of a bond. Other defects of the same atoms, such as swaps, weren't searched in full. Charge transition levels are thermodynamic, between the lowest shapes and spins found at each charge, and include the weakly screened energy of charging a sheet in vacuum. Of the band gaps, only the screened hybrid's and G₀W₀'s have that energy too, so a level just beyond another method's edge (a negative depth) can be inside a free sheet's gap. The screened hybrid's depths can be a few tenths of an eV too large, as its gap is mostly wider than G₀W₀'s and lacks spin–orbit coupling. A substrate or a dielectric would narrow the gap, and make donors and acceptors shallower. A carrier spreads over the cell if its mean weight on the outer half of the atoms is over 60% of that on all. A charge that is only such a carrier isn't counted, and a method that doesn't hold a charge has no value for its levels. A defect that is positive at mid-gap acts as a donor, and one that is negative as an acceptor, while a neutral one may still be a deep trap. There two charges are given where a level lies within 0.1 eV, and a neutral defect's spread carrier counts as given up. The screening length is 2π times the in-plane polarisability. One-electron levels are Kohn–Sham eigenvalues above that method's valence band, aligned by the far atoms with no charge correction. They're among the ten bands on either side of the last filled one, less those that spread over the cell. Without spin or spin–orbit coupling each holds two electrons. HSE06's solid reservoirs have r²SCAN+rVV10's cells, which are scaled to its own minimum unless they hold layers, chains or molecules. In a limit that is rich in one of the host's elements, the monolayer sets the other's, and no further compound is considered. A method in which the monolayer is unstable against its elements has no such limits. Heights count from the bent sheet, and nearest atoms are in Å from the defect's middle, with z along the normal. Moments are Hirshfeld's. A small v is a vacancy.", "notes": ["HSE06 suits metals poorly, so its formation energies that rest on metallic Pd are less sure, though the levels don't rest on that. In HSE06, r²SCAN+rVV10 and rev-vdW-DF2 that metal has a cohesion of about 3.0, 4.4 and 4.0 eV an atom.", "At the charge +2, HSE06 didn't hold a further hole at the defect.", "In HSE06 the level to the charge -1 lies well inside the conduction band, and isn't listed.", "In HSE06 the level to the charge -2 lies well inside the conduction band, and isn't listed."], "host_values": {"lattice_constants_Å": {"HSE06": [3.287], "r²SCAN+rVV10": [3.299], "rev-vdW-DF2": [3.304]}, "bonds_in_HSE06_Å": {"W–Se": [2.52]}, "band_gap_eV": {"HSE06": 2.08, "screened hybrid": 2.58, "r²SCAN+rVV10": 1.7, "rev-vdW-DF2": 1.6, "r²SCAN+rVV10 with spin–orbit coupling": 1.41, "G₀W₀ from r²SCAN, on HSE06's structure": 2.35}, "valence_band_from_the_vacuum_eV": {"HSE06": -5.47, "screened hybrid": -5.77, "r²SCAN+rVV10": -5.34, "rev-vdW-DF2": -5.31, "r²SCAN+rVV10 with spin–orbit coupling": -5.09}, "static_screening_length_in_r²SCAN+rVV10_Å": 44.1, "formation_energy_eV_per_formula_unit": {"HSE06": -1.94, "r²SCAN+rVV10": -1.62, "rev-vdW-DF2": -1.48}}, "formation_energy_when_neutral_eV": {"from fcc Pd": {"HSE06": 1.6, "r²SCAN+rVV10": 2.17, "rev-vdW-DF2": 2.05}}, "energy_released_as_the_free_neutral_atom_joins_the_sheet_eV": {"HSE06": 1.35, "r²SCAN+rVV10": 2.26, "rev-vdW-DF2": 1.97}, "charge_with_the_Fermi_level_at_mid_gap": {"HSE06": "0", "screened hybrid": "0", "r²SCAN+rVV10": "0", "rev-vdW-DF2": "0"}, "charges_stable_within_the_gap": {"HSE06": [0], "screened hybrid": [0]}, "charge_transition_levels": [{"transition": "(+1/0)", "from_the_vacuum_eV": {"HSE06": -5.77, "screened hybrid": -5.8}, "above_the_valence_band_eV": {"HSE06": -0.29, "screened hybrid": -0.03}, "below_the_conduction_band_eV": {"HSE06": 2.37, "screened hybrid": 2.61}}], "agreement_of_the_methods": "HSE06, r²SCAN+rVV10 and rev-vdW-DF2 agree on the sign of the formation energy from the elements, and span 0.57 eV, or 26% of the largest. HSE06, screened hybrid, r²SCAN+rVV10 and rev-vdW-DF2 agree on its charge at mid-gap. From the vacuum, the 2 functionals' (+1/0) levels span 0.03 eV, or 1% of HSE06's gap.", "states": [{"charge": 1, "method": "HSE06", "net_spin_μB": 1, "structure": "One Pd lies 1.67 Å beyond the sheet's outer plane of atoms, in line with a site of W along the normal, with 3 Se at 2.50 (×2) and 2.70 Å and 1 W at 3.33 Å.", "largest_moments_μB": ["Pd 0.54", "W 0.07", "Se 0.05"], "Bader_charges_e": ["Pd +0.28"], "one_electron_levels_in_the_gap_eV": {"HSE06": ["1.86: up, empty, 44% on W, 32% on Se, 24% on Pd", "0.30: down, empty, 47% on Pd, 29% on W, 23% on Se", "1.92: down, empty, 48% on W, 33% on Se, 19% on Pd"]}, "charge_correction_eV": 0.82, "nearest_atoms": ["Pd 0.00 0.00 3.35", "Se 1.54 -1.04 1.69", "Se -0.13 1.87 1.69", "Se -1.84 -1.05 1.67", "W -0.15 -0.08 0.03"]}, {"charge": 0, "method": "HSE06", "net_spin_μB": 0, "structure": "One Pd lies 1.40 Å beyond the sheet's outer plane of atoms, in line with a site of W along the normal, with 3 Se at 2.45 Å and 1 W at 2.97 Å.", "Bader_charges_e": ["Pd -0.00"], "one_electron_levels_in_the_gap_eV": {"HSE06": [], "r²SCAN+rVV10 with spin–orbit coupling": []}, "nearest_atoms": ["Pd 0.00 0.00 3.12", "Se 0.00 2.03 1.75", "Se 1.76 -1.02 1.75", "Se -1.76 -1.02 1.75", "W 0.00 0.00 0.14"], "next_states_found": [{"higher_by_eV": {"HSE06": 0.2}, "net_spin_μB": 0, "structure": "One Pd lies 1.80 Å beyond the sheet's outer plane of atoms, in a hollow, with 3 Se at 2.60 Å."}]}], "lowest_neutral_shapes_of_the_search": [{"method": "r²SCAN+rVV10, roughly, in the small cell", "above_the_lowest_eV": 0.0, "net_spin_μB": 0, "structure": "One Pd lies 1.34 Å beyond the sheet's outer plane of atoms, in line with a site of W along the normal, with 3 Se at 2.42 Å and 1 W at 2.92 Å."}, {"method": "r²SCAN+rVV10, roughly, in the small cell", "above_the_lowest_eV": 0.29, "net_spin_μB": 0, "structure": "One Pd lies 1.69 Å beyond the sheet's outer plane of atoms, in a hollow, with 3 Se at 2.54 Å."}, {"method": "r²SCAN+rVV10, roughly, in the small cell", "above_the_lowest_eV": 0.55, "net_spin_μB": 0, "structure": "One Pd lies 2.25 Å beyond the sheet's outer plane of atoms, in line with a site of Se along the normal, with 1 Se at 2.28 Å."}], "run_times": ["r²SCAN+rVV10 single point in our DFT code (48 atoms): 18 s on 4 vCPUs (AMD EPYC).", "r²SCAN+rVV10 rough relaxations of the search, up to eight in turn, in our DFT code, 16 runs (49 atoms): 46 to 6,102 s each on 4 vCPUs (AMD EPYC, Intel Xeon).", "relaxations with a learned potential, and not DFT (49 atoms): 7 s on one shared H100.", "relaxations with the learned potential PET-MAD, and not DFT (49 atoms): 104 s on 16 vCPUs (Intel Xeon).", "r²SCAN+rVV10 single point in our DFT code, 5 runs (108 to 109 atoms): 36 to 103 s each on 16 vCPUs (AMD EPYC).", "r²SCAN+rVV10 relaxation in our DFT code, 12 runs (109 atoms): 53 to 447 s each on 16 vCPUs (AMD EPYC, Intel Xeon).", "HSE06 single point in our DFT code (108 atoms): 14 s on one H200.", "HSE06 relaxation in our DFT code, 6 runs (109 atoms): 13 to 40 s each on one H200.", "HSE06 relaxation in our DFT code (109 atoms): 397 s on 16 vCPUs (Intel Xeon).", "HSE06 relaxation in our DFT code, 4 runs (109 atoms): 24 to 35 s each on one H100.", "HSE06 search for a lower electronic state in our DFT code, 3 runs (109 atoms): 42 to 54 s each on one H200.", "screened hybrid single point in our DFT code (108 atoms): 24 s on one H100.", "screened hybrid single point with a search for a lower electronic state in our DFT code, 2 runs (109 atoms): 72 to 123 s each on one H100.", "rev-vdW-DF2 single point in our DFT code (108 atoms): 27 s on 16 vCPUs (AMD EPYC).", "rev-vdW-DF2 relaxation with a search for a lower electronic state in our DFT code, 4 runs (109 atoms): 72 to 172 s each on 16 vCPUs (AMD EPYC, Intel Xeon).", "r²SCAN+rVV10 search for a lower electronic state in our DFT code, 3 runs (109 atoms): 292 to 340 s each on 16 vCPUs (AMD EPYC).", "screened hybrid single point with a search for a lower electronic state in our DFT code, 2 runs (109 atoms): 40 to 124 s each on one H200.", "r²SCAN+rVV10 spin–orbit single point in our DFT code (108 atoms): 14 s on one H100.", "r²SCAN+rVV10 spin–orbit single point with a search for a lower electronic state in our DFT code, 2 runs (109 atoms): 20 to 40 s each on one H200.", "HSE06 search for a lower electronic state in our DFT code, 2 runs (109 atoms): 79 to 98 s each on one H100.", "r²SCAN+rVV10 spin–orbit single point with a search for a lower electronic state in our DFT code (109 atoms): 24 s on one H100."]}